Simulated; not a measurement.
{"formula": "Rb2UPu2S6", "space_group": "C2/m", "property": "band gap", "method": {"name": "HSE06, without phonons or spin–orbit coupling", "program": "dft", "known_error": "We have no test on such magnets, and in our tests on four magnetic dioxides of actinides HSE06 missed the measured gap by 0.3 eV on average."}, "notes": ["Whether the gap is direct is judged in the zone of the magnetic cell, which is twice as large as the crystal's primitive cell and folds its bands.", "HSE06 with spin–orbit coupling isn't set up here for magnets.", "Spin–orbit coupling, which is left out, splits a partly filled f shell, and may change this gap markedly.", "The remaining notes are on the crystal's structure and ground state.", "A partly filled 5f shell has several states in r²SCAN, and a calculation can end in one that is up to 0.1 eV per atom above the lowest, with another gap and another ranking of the magnetic orders.", "The ground state's moments on uranium and plutonium are the spins alone, without the orbital moments that spin–orbit coupling brings. The real moments on uranium and plutonium, and their order, may be quite different, or they may vanish.", "r²SCAN puts the filled 5f levels of uranium and plutonium too high and the empty ones too low, so the real gap may be much wider than r²SCAN's.", "r²SCAN+rVV10 can choose the wrong magnetic order, or give one to a crystal that really has none."], "caution": "Some of these results are doubtful; see the notes after them.", "structure": {"cell": {"a": 7.073, "b": 12.369, "c": 8.049, "beta": 107.3}, "sites": [["Rb", "4g", 0, 0.1686, 0], ["U", "2c", 0, 0, 0.5], ["Pu", "4h", 0, 0.3333, 0.5], ["S", "4i", 0.2593, 0, 0.3119], ["S", "8j", 0.2256, 0.1642, 0.6887]], "relaxed_in": "r²SCAN+rVV10", "starting_structure": "a calculated one from the Alexandria database"}, "values": {"band_gap_eV": 2.34, "gap_type": "indirect", "least_direct_gap_eV": 2.4, "band_gap_with_spin_orbit_eV": null}, "ground_state": {"method": "r²SCAN+rVV10", "program": "dft", "energy_above_hull_meV_per_atom": 15, "band_gap_eV": 0.64, "magnetic_order": "antiferromagnetic"}, "notes_on_the_results": {"notes": ["HSE06's state is the lower of two that were found with the d or f orbitals filled differently, by 3 meV per atom.", "The remaining notes are on the crystal's structure and ground state.", "Relaxing the crystal in its magnetic order failed or led to another order, so its structure is not its own minimum."]}, "run_times": {"this_property": ["HSE06 single point with band energies, 2 runs (22 atoms, 12 k-points, bands at 6 k-points, spin-polarised): 21 to 99 min each on 32 vCPUs (Intel Xeon).", "PBEsol+U single point, 2 runs (22 atoms, 4 k-points, spin-polarised): 15 to 57 s each on 4 vCPUs (AMD EPYC).", "PBEsol+U search for the lowest filling of the orbitals (22 atoms, 4 k-points, spin-polarised, light settings): 7.9 min on 4 vCPUs (AMD EPYC).", "Together these used 65 vCPU-hours."]}}